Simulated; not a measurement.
{"formula": "Bi2Ti4O11", "space_group": "C2/m", "property": "band gap", "method": {"name": "HSE06, without phonons or spin–orbit coupling, but for the values that name the coupling", "program": "dft", "known_error": "In our tests on 25 oxides of early transition metals to which it gave 2 to 4 eV, HSE06 missed the measured gap, mostly an edge of absorption, by 0.4 eV on average, and was usually too wide."}, "notes": ["HSE06's band edges were sought on its k-mesh, at points where the ground state's bands lie at or near their edges, and where its own levels pointed to a narrower gap. So a place that symmetry doesn't fix is usually taken from those bands, and is only rough.", "The change that spin–orbit coupling makes to the gap is from HSE06 made self-consistent with it.", "Coordinates of k are in the reciprocal axes of the conventional cell."], "structure": {"cell": {"a": 14.723, "b": 3.777, "c": 10.164, "beta": 132.79}, "sites": [["Bi", "4i", 0.3898, 0, 0.1404], ["Ti", "4i", 0.1191, 0, 0.5331], ["Ti", "4i", 0.1618, 0, 0.2183], ["O", "2a", 0, 0, 0], ["O", "4i", 0.0633, 0, 0.6683], ["O", "4i", 0.1255, 0, 0.3551], ["O", "4i", 0.2094, 0, 0.0501], ["O", "4i", 0.2994, 0, 0.7601], ["O", "4i", 0.3547, 0, 0.4291]], "relaxed_in": "r²SCAN", "starting_structure": "a calculated one from the Materials Project"}, "values": {"band_gap_eV": 3.53, "gap_type": "indirect", "valence_top_at": "zone-boundary point k = (0.5, 0.5, 0)", "conduction_bottom_at": "zone-boundary point k = (0, 0, 0.5)", "least_direct_gap_eV": 3.99, "least_direct_gap_at": "near k = (0, 0, 0.33)", "band_gap_with_spin_orbit_eV": 3.37, "least_direct_gap_with_spin_orbit_eV": 3.96}, "measured": ["Measured on Bi2Ti4O11 (monoclinic, C2/c): optical gap 3.24 eV (powder, UV-Vis diffuse reflectance)."], "ground_state": {"method": "r²SCAN", "program": "dft", "energy_above_hull_meV_per_atom": 0, "band_gap_eV": 2.5, "band_gap_with_spin_orbit_eV": 2.5, "magnetic_order": "none"}, "run_times": {"this_property": ["HSE06 single point with band energies, 2 runs (17 atoms): 41 s (24 k-points, bands at 1 k-point) and 95 s (60 k-points, bands at 4 k-points) on 16 vCPUs (AMD EPYC).", "HSE06+SOC single point with band energies (17 atoms, 24 k-points, bands at 1 k-point): 7.9 min on 16 vCPUs (Intel Xeon).", "Together these used 2.7 vCPU-hours."]}}